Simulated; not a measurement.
{"formula": "GaSnTe", "space_group": "R-3m", "property": "one free layer's structure and bands, and the energy to peel it off the crystal", "method": {"name": "r²SCAN+rVV10", "program": "dft", "known_error": "In our tests its exfoliation energies lay within the wide scatter of measurements for three crystals and 35% under the one measurement for a fourth, and of gapless layers only graphene has been compared, whose work function it put 0.3 eV too low."}, "notes": ["The layer's values leave out spin–orbit coupling.", "The shortest contact between the crystal's layers is Te–Te.", "The layer was relaxed with about 14 Å of vacuum between its images, keeping its symmetry, and wasn't tested for distortions or unstable vibrations. Its cell is converged to about 0.3% by its stress, with any steps made between relaxations in fixed cells.", "The space group and the ground state are the bulk crystal's, as are the sizes of the errors in the later notes, though their warnings about the method hold for the layer too."], "caution": "Some of these results are doubtful; see the notes after them.", "values": {"exfoliation_energy_meV_per_Å2": 15.1, "exfoliation_energy_meV_per_atom": 40, "exfoliation_energy_from_a_better_stacking_meV_per_Å2": 15.8, "layer_band_gap_eV": 0.0, "layer_work_function_eV": 4.4, "layer_magnetic_order": "none", "layer_thickness_between_outermost_nuclei_Å": 8.65, "layer_strain_when_freed_percent": -0.2, "layer_spacing_in_the_crystal_Å": 12.06, "shortest_contact_between_layers_Å": 4.23}, "structure": {"free_layer": {"layer_group_in_its_standard_setting": "p-3m1", "cell": {"a": 4.291, "b": 4.291, "gamma": 120.0}, "columns": ["element", "x", "y", "height_Å"], "atoms": [["Ga", 0.3333, 0.6667, -3.166], ["Ga", 0.6667, 0.3333, 3.166], ["Sn", 0.3333, 0.6667, -0.561], ["Sn", 0.6667, 0.3333, 0.561], ["Te", 0.0, 0.0, -4.323], ["Te", 0.0, 0.0, 4.323]], "relaxed_in": "r²SCAN+rVV10"}, "bulk_crystal": {"cell": {"a": 4.298, "c": 36.19}, "sites": [["Ga", "6c", 0, 0, 0.2459], ["Sn", "6c", 0, 0, 0.3179], ["Te", "6c", 0, 0, 0.1193]], "relaxed_in": "r²SCAN+rVV10", "starting_structure": "a calculated one from the Alexandria database"}}, "ground_state": {"method": "r²SCAN+rVV10", "program": "dft", "energy_above_hull_meV_per_atom": 78, "magnetic_order": "none"}, "notes_on_the_results": {"notes": ["By an estimate from runs of rigid layers, the crystal would gain 0.7 meV/Å² by sliding its layers to another stacking.", "The layer's bands touch or nearly do, so in this method any gap is under 0.05 eV.", "The remaining notes are on the crystal's structure and ground state.", "The ground state's bands, in r²SCAN+rVV10, touch or overlap only slightly, and that functional can close a real gap."]}, "run_times": {"this_property": ["r²SCAN+rVV10 single point, 5 runs (6 atoms, 1,014 k-points): 12 to 22 s each on 16 vCPUs (AMD EPYC), summing to 75 s.", "r²SCAN+rVV10 single point, 2 runs (6 atoms, 169 k-points, cell with vacuum): 10 to 15 s each on 4 vCPUs (AMD EPYC).", "r²SCAN+rVV10 relaxation in a fixed cell, 3 runs (6 atoms, 169 k-points, cell with vacuum, 4 steps): 7 to 8 s each on 16 vCPUs (AMD EPYC), summing to 23 s.", "r²SCAN+rVV10 single point with band energies, 2 runs (6 atoms, 169 k-points, cell with vacuum): 5 s (bands at 99 k-points) and 11 s (bands at 231 k-points) on 16 vCPUs (AMD EPYC).", "r²SCAN+rVV10 single point with band energies, 2 runs (6 atoms, 169 k-points, cell with vacuum): 14 s (bands at 15 k-points) and 15 s (bands at 13 k-points) on 4 vCPUs (AMD EPYC).", "Together these used 34 vCPU-minutes."]}}